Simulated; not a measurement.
{"fragment": "CCHCH2CHCCH2CH2CHO", "formula": "C8H9O", "face": "Ir(111)", "about": "Part of a network of reactions for the thermal atomic layer deposition of Ir on itself. The slab was cut from the crystal at rev-vdW-DF2's lattice (a = 3.859 Å), and is 11.1 Å thick, with its lowest 67% of atoms held. In rev-vdW-DF2's tests of this slab with Cl, CO and an adatom, a finer k-mesh than the energies' moved an energy of adsorption by up to 0.02 eV (1.0%), a wider cell (where the site was the same) by 0.05 eV (2.3%), and more held layers by 0.06 eV (2.9%), where the percentages are of those energies' mean size.", "method": "Plane-wave PAW DFT. rev-vdW-DF2 made the structures and vibrations, from starts that learned potentials proposed, and r²SCAN+rVV10, optB88-vdW and RPBE are single points on those structures. optB88-vdW is close kin to rev-vdW-DF2, so their agreement shows little, and RPBE has no dispersion, so it binds large fragments too weakly. A star marks what is adsorbed. Each fragment is alone in its cell on a clean face, where a film that grows is crowded and rough. Energies are electronic, with no zero-point energy unless they say so. The slab is Ir96, with its lowest 64 atoms held, in a cell of 1.03 nm² by 27.5 Å, with a dipole correction. Its k-mesh is 2×2 shifted for structures and 3×3 shifted for energies, which are extrapolated from a Gaussian smearing of 0.2 eV. Each energy had a search for lower electronic states. rev-vdW-DF2's also tested for a magnet, and the other methods have spin only where it found one. Free molecules and solids were relaxed in rev-vdW-DF2 too, in cells and meshes of their own, and each method has one cutoff for them and the slab. Atoms count as bonded within 1.22 times the sum of their covalent radii plus 0.1 Å, and hollows of different stacking aren't told apart. Wavenumbers are with the slab held still, so by the reduced mass the stretch of a bond to one of its atoms is too low, by up to about half where that atom is much the lighter.", "search": "The learned potential PET-MAD relaxed 112 starts, which were made by docking it at random sites. It then tried 96 changes to the lowest. Another learned potential relaxed 144 more starts. DFT relaxed 5 of the proposed structures.", "known_errors": ["Against 9 binding energies of H, O and small molecules on Ru, Rh and Ir, derived from measurements, the mean absolute error was 0.33 eV (29% of the mean size) in rev-vdW-DF2, 0.49 (43%) in r²SCAN+rVV10, 0.33 (29%) in optB88-vdW and 0.29 (25%) in RPBE. In rev-vdW-DF2, all of them were too strong. RPBE's error is mostly that of NH₃ and two alkanes, which it binds too weakly or not at all. In rev-vdW-DF2, 7 differences between them of over 0.2 eV (0.61 on average) were 25% off, and 100% had the right sign. So rev-vdW-DF2 missed our pass mark (0.2 eV and 25%, with differences under 50% off and 85% right in sign). Trends between faces are barely tested. No measured case had a halogen, a precursor or a large ligand, or was on Mo or a compound.", "A random 75 early fragments were searched again, about three times as hard and from another seed. In rev-vdW-DF2 that found a state over 0.1 eV lower (3% of a mean formation energy) in 6 of them, by at most 0.8 eV. The larger ones among them had had about 50 to 65 starts on PET-MAD, where later ones have 112."], "first_starts_that_became_something_else_on_PET-MAD": {"CCHCH2CHCCH2CH2CO* + H*": 13, "CCHCH2CCCH2CH2CHO* + H*": 5, "cyclo[C(CHCH2CHC)CH2CH2CHO]*": 1, "cyclo[C(CH2CH2CHO)CCHCH2CH]*": 1, "others": 1}, "formation_energy_eV": {"reaction": "8 CH4(g) + H2O(g) → CCHCH2CHCCH2CH2CHO* + 12.5 H2(g)", "rev-vdW-DF2": 6.5, "r²SCAN+rVV10": 7.09, "optB88-vdW": 6.66, "RPBE": 10.07, "range": "3.57 eV, 47% of their mean size (0.59 eV without RPBE)", "signs": "agree"}, "in_rev-vdW-DF2": {"bonded": "C to 3 Ir; C to 1 Ir (×3); C to 2 Ir; O to 2 Ir", "bonds_to_the_slab_Å": {"C1–Ir(s)": [2.0, 2.01, 2.1], "C2–Ir(s)": [2.22], "C7–Ir(s)": [2.11], "C9–Ir(s)": [2.09, 2.14], "C16–Ir(s)": [2.12], "O18–Ir(s)": [2.13, 2.27]}, "own_bonds_Å": {"C1–C2": 1.42, "C2–C4": 1.51, "C4–C7": 1.53, "C7–C9": 1.5, "C9–C10": 1.53, "C10–C13": 1.53, "C13–C16": 1.52, "C16–O18": 1.42}, "bader_charge_e": -0.96, "bader_charges_e": {"C1": -0.39, "C2": -0.06, "C4": 0.06, "C7": -0.08, "C9": -0.2, "C10": 0.05, "C13": 0.05, "C16": 0.35, "O18": -0.9}, "work_function_eV": {"clean": 5.75, "with_it": 4.6}, "d_band_centre_of_the_bonded_atoms_when_clean_eV": -2.13, "largest_move_of_a_slab_atom_Å": 0.17, "wavenumbers_cm-1": "141 165 188 218 242 272 320 337 354 384 390 449 494 512 514 562 587 589 721 792 832 842 862 887 917 952 981 1000 1034 1052 1057 1097 1151 1158 1176 1212 1219 1265 1288 1300 1316 1355 1399 1411 1421 2844 2887 2907 2912 2918 2947 2956 2972 3031", "poses_and_their_eV_above_it_on_the_structures_mesh": [["C to 3 Ir; C to 1 Ir (×3); C to 2 Ir; O to 2 Ir", 0.0], ["C to 3 Ir; C to 1 Ir (×3); C to 2 Ir; O to 1 Ir", 0.02], ["C to 3 Ir; C to 1 Ir (×3); C to 2 Ir; O to 1 Ir", 0.12], ["C to 3 Ir; C to 1 Ir (×3); C to 2 Ir; O to 2 Ir", 0.15], ["C to 3 Ir; C to 1 Ir (×3); C to 2 Ir; O to 1 Ir", 0.16]], "structure_Å": "C1 0.00 0.00 1.31; C2 1.02 -0.43 2.20; H3 0.86 -1.36 2.75; C4 1.97 0.56 2.85; H5 2.93 0.06 3.03; H6 1.57 0.82 3.85; C7 2.22 1.85 2.05; H8 3.00 2.44 2.57; C9 1.02 2.68 1.75; C10 0.27 3.25 2.95; H11 0.76 2.88 3.86; H12 0.38 4.35 2.96; C13 -1.21 2.89 3.01; H14 -1.60 3.10 4.02; H15 -1.35 1.81 2.83; C16 -2.07 3.66 2.02; H17 -2.31 4.67 2.42; O18 -3.28 2.98 1.75; Ir(s) -1.36 -0.81 0.10; Ir(s) 1.46 -0.83 0.06; Ir(s) 0.03 1.64 0.16; Ir(s) 2.84 1.56 0.05; Ir(s) 1.41 3.93 0.12; Ir(s) -1.35 3.97 0.05; Ir(s) -2.78 1.59 0.03; Ir(s) -4.10 3.92 0.03"}, "run_times": ["a search for a fragment's poses with the learned potential PET-MAD (114 atoms): 825 s on 16 vCPUs (AMD EPYC).", "relaxations with a learned potential, and not DFT (114 atoms): 23 s on one shared H100.", "rev-vdW-DF2 relaxation of a slab, 6 runs (96 to 114 atoms): 58 to 183 s each on 16 vCPUs (AMD EPYC).", "rev-vdW-DF2 single point on a slab, with a search for lower electronic states, 4 runs (96 to 114 atoms): 30 to 840 s each on 16 vCPUs (AMD EPYC).", "r²SCAN+rVV10 single point on a slab, with a search for lower electronic states, 2 runs (96 to 114 atoms): 206 to 355 s each on 16 vCPUs (AMD EPYC).", "optB88-vdW single point on a slab, with a search for lower electronic states, 2 runs (96 to 114 atoms): 52 to 129 s each on 16 vCPUs (AMD EPYC).", "RPBE single point on a slab, with a search for lower electronic states, 2 runs (96 to 114 atoms): 39 to 100 s each on 16 vCPUs (AMD EPYC).", "rev-vdW-DF2 force constants of an adsorbate by finite differences in the DFT code, 3 runs (114 atoms): 826 to 1,144 s each on 16 vCPUs (AMD EPYC)."]}